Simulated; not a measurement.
{"formula": "Mn", "space_group": "Cmcm", "property": "relaxed structure and formation energy", "method": {"name": "r²SCAN", "program": "dft", "known_error": "On elements in our tests, it missed measured volumes by 1.5% on average. Its competing phases and elements may have used one too. Put on one zero, their energies agreed within 0.13 meV per atom in nine of ten, but about one magnetic run in fifty ended in another state."}, "notes": ["A learned potential took the relaxation's first steps, and DFT finished it. No distortion of lower symmetry was looked for, except any that an order of spins or orbitals brings, so the crystal may be unstable against one.", "The hull is built from a list of measured and predicted phases of these elements, in the same method. Most of those were relaxed by a learned potential and then loosely by DFT, which in a few left the potential's cell as it was.", "In our tests the cohesive energies of 22 transition metals missed by 0.4 eV per atom on average, and a compound carries its elements' errors in proportion.", "The states at the Fermi level are averaged over about 0.1 eV.", "r²SCAN can give a metal moments that are too large, or that the real one lacks, and can choose the wrong order.", "r²SCAN's large moments on Mn made several metals' volumes over 5% too large in our tests."], "structure": {"cell": {"a": 2.822, "b": 4.683, "c": 4.443}, "sites": [["Mn", "4c", 0, 0.1907, 0.25]], "relaxed_in": "r²SCAN", "before_relaxation": {"source": "a calculated one from the Alexandria database", "space_group": "P6_3/mmc", "cell": {"a": 2.485, "c": 4.014}, "sites": [["Mn", "2c", "1/3", "2/3", 0.25]]}}, "values": {"formation_energy_eV_per_atom": 0.0, "energy_above_hull_meV_per_atom": 0, "cohesive_energy_eV_per_atom": 3.23, "band_gap_eV": 0.0, "states_at_fermi_level_per_eV_per_atom": 0.72, "unenhanced_sommerfeld_coefficient_mJ_per_K2_per_mol_of_atoms": 1.7, "density_g_per_cm3": 6.21, "volume_Å3_per_atom": 14.68, "magnetic_order": "antiferromagnetic", "kind_of_order_is_decided_in_this_method": true, "net_moment_μB_per_formula_unit": 0.0, "dimensions_of_bonding": 3, "is_polar": false, "nearest_neighbours_Å": {"Mn–Mn": 2.69}, "neighbours": {"Mn": "12 Mn at 2.69 to 2.85 Å [anticuboctahedron]"}}, "measured": ["Measured on Mn (phase not stated): Sommerfeld coefficient 13.8 mJ/(K²·mol of atoms) (2 to 4 K).", "Measured on Mn (cubic): Sommerfeld coefficient 14 mJ/(K²·mol of atoms).", "Measured on Mn (β, P4132): band gap 0 eV (metallic, no gap).", "Measured on Mn (P4132): band gap 0 eV (a metal, no gap).", "Measured on Mn (I-43m): cohesive energy 279 kJ/mol.", "Measured on Mn (I-43m): cohesive energy 2.92 eV per atom (heat of sublimation).", "Measured on Mn (I-43m): cohesive energy 280.7 kJ/mol, or 2.909 eV per atom (enthalpy of atomization).", "Measured on Mn (bcc): density 7.44 g/cm³ (293 K).", "Measured on Mn (I-43m): density 7.3 g/cm³ (300 K).", "Measured on Mn (α, body-centered cubic, I-43m): density 7.44 g/cm³.", "Measured on Mn (β, P4332): formation enthalpy 2 kJ/mol (298 K).", "Measured on Mn (β, P4332): formation enthalpy 2 kJ/mol, or 0.021 eV/atom (298 K).", "Measured on Mn (I-43m): volume 12.20 Å³/atom (diffraction)."], "notes_on_the_results": {"notes": ["The crystal's relaxation began in space group P6_3/mmc with 2 atoms in the primitive cell, and didn't keep that symmetry.", "The formation energy is relative to antiferromagnetic δ-Mn (lower in r²SCAN than its usual form).", "Another structure of this formula, in space group Im-3m, lies 2 meV per atom below the crystal, which counts as a tie, and its volume is about 2% larger."]}, "run_times": {"relaxation_and_ground_state": ["The learned potential PET-OMat, first guess at the structure, which DFT may not use (2 atoms): 8 s on 4 vCPUs (Intel Xeon).", "r²SCAN single point, 25 runs: from 4 s (2 atoms, 3,300 k-points, light settings) to 11 s (4 atoms, 1,650 k-points, spin-polarised, light settings) on 4 vCPUs (AMD EPYC), summing to 2.9 min.", "r²SCAN single point, 4 runs (spin-polarised, light settings): from 8 s (4 atoms, 1,944 k-points) to 14 s (8 atoms, 1,200 k-points) on 16 vCPUs (AMD EPYC), summing to 43 s.", "r²SCAN relaxation, 4 runs (2 atoms): from 10 s (5,200 k-points, 6 steps) to 15 s (4,332 k-points, spin-polarised, 7 steps) on 4 vCPUs (AMD EPYC), summing to 49 s.", "r²SCAN relaxation, 8 runs (spin-polarised): from 5 s (4 atoms, 616 k-points, 6 steps) to 17 s (8 atoms, 480 k-points, 11 steps) on 16 vCPUs (AMD EPYC), summing to 87 s.", "r²SCAN single point with band energies (4 atoms, 3,520 k-points, bands at 569 k-points, spin-polarised): 11 s on 16 vCPUs (AMD EPYC).", "Together these used 53 vCPU-minutes."]}}